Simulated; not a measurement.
{"formula": "C16H10O5", "space_group": "Pc", "property": "refractive index and optical absorption", "method": {"name": "r²SCAN+rVV10 by independent particles, moved to HSE06's gap, without excitons, local fields, phonons or spin–orbit coupling", "program": "dft", "known_error": "In our tests on three crystals of molecules or rare-gas atoms the refractive index was 6 to 9% too high, partly because their relaxed cells are denser than the measured ones."}, "notes": ["Local fields, which are strong in a molecule or a molecular ion, would lower the index most along its bonds, and can halve the birefringence, though they hardly changed a carbonate's.", "The onsets rest on HSE06's gap, which is too narrow in such crystals, and leave out excitons, which lower a real edge and so take back much of that error, or reverse it. In our two tests, that gap lay 0.3 and 0.4 eV above the measured edge of absorption.", "Coordinates of k are in the reciprocal axes of the conventional cell.", "The remaining notes are on the crystal's structure and ground state.", "In a crystal of molecules, the gap in r²SCAN+rVV10 was typically 35 to 45% narrower than by G₀W₀ in our tests."], "structure": {"cell": {"a": 4.232, "b": 6.433, "c": 22.244, "beta": 99.68}, "sites": [["C", "2a", 0, -0.0032, 0], ["C", "2a", 0.032, 0.4364, 0.7693], ["C", "2a", 0.0485, 0.2658, 0.9258], ["C", "2a", 0.0986, 0.0635, 0.9467], ["C", "2a", 0.1787, 0.2883, 0.8678], ["C", "2a", 0.2592, 0.0503, 0.4031], ["C", "2a", 0.3676, 0.1393, 0.1738], ["C", "2a", 0.4494, 0.3246, 0.1482], ["C", "2a", 0.5012, 0.0864, 0.2336], ["C", "2a", 0.6725, 0.4508, 0.1839], ["C", "2a", 0.7188, 0.2159, 0.2694], ["C", "2a", 0.8036, 0.3975, 0.2431], ["C", "2a", 0.7973, 0.3457, 0.0105], ["C", "2a", 0.8144, 0.3513, 0.6694], ["C", "2a", 0.846, 0.1412, 0.0315], ["C", "2a", 0.8984, 0.4112, 0.9571], ["H", "2a", 0.0418, 0.1607, 0.5168], ["H", "2a", 0.1965, 0.0339, 0.1479], ["H", "2a", 0.2805, 0.5109, 0.281], ["H", "2a", 0.3793, 0.3968, 0.8705], ["H", "2a", 0.3427, 0.3695, 0.1023], ["H", "2a", 0.4302, 0.0569, 0.7526], ["H", "2a", 0.6799, 0.4565, 0.0362], ["H", "2a", 0.8145, 0.176, 0.3162], ["H", "2a", 0.7623, 0.0933, 0.0728], ["H", "2a", 0.8571, 0.4314, 0.4404], ["O", "2a", 0.0204, 0.2869, 0.7205], ["O", "2a", 0.303, 0.0841, 0.8575], ["O", "2a", 0.3449, 0.2292, 0.4028], ["O", "2a", 0.7798, 0.2528, 0.6227], ["O", "2a", 0.9332, 0.3449, 0.8203]], "relaxed_in": "r²SCAN+rVV10", "starting_structure": "a measured one from the Crystallography Open Database"}, "values": {"refractive_index_at_long_wavelengths": 1.78, "electronic_permittivity": 3.18, "refractive_index_at_589_nm": 1.83, "refractive_index_at_589_nm_by_polarisation": {"perpendicular to the bc plane": 1.67, "along c": 1.89, "along b": 1.92}, "birefringence_at_long_wavelengths": 0.219, "birefringence_at_589_nm": 0.246, "abbe_number": 22, "onset_of_direct_absorption_at_1_per_μm_eV": 4.62, "onset_above_band_gap_eV": 0.33, "onset_of_direct_absorption_at_10_per_μm_eV": 4.68, "direct_absorption_at_589_nm_per_μm": 0, "efficiency_of_an_ideal_solar_cell_0.5_μm_thick_by_direct_absorption_percent": 0.0}, "ground_state": {"method": "r²SCAN+rVV10", "program": "dft", "energy_above_hull_meV_per_atom": 245, "magnetic_order": "none"}, "notes_on_the_results": {"notes": ["Every transition is moved up by 0.77 eV, which makes the least direct gap 4.62 eV, as in HSE06. The band gap in HSE06 is 4.29 eV, and without phonons nothing is absorbed between the two.", "The transition across r²SCAN+rVV10's least direct gap, at the zone-boundary point k = (0, 0.5, 0), is weak: its Kane energy 2|p|²/m is 0.62 eV, as a mean over polarisations. That is summed over the 2 transitions within about 0.03 eV of the lowest. The first transition at that point whose mean Kane energy is 1 eV or more lies 0.05 eV higher. But absorption is strong just above that gap, so the transition across the least direct gap doesn't describe the edge.", "The polarisations' onsets lie close together: their spread, from where one reaches 1 per μm to where all do, is 0.02 eV.", "Up to 12 eV, the mean ε₂, smoothed by 0.1 eV, has peaks of 4.6 at 5.2 eV, 5.0 at 6.1 eV, 1.2 at 7.8 eV and 1.4 at 9.0 eV.", "The remaining notes are on the crystal's structure and ground state.", "Its volume ends 7% smaller than in the measured structure from which it began. The calculation leaves out thermal and zero-point expansion."]}, "run_times": {"this_property": ["HSE06 single point with band energies (62 atoms, 15 k-points, bands at 7 k-points): 1.8 min on 16 vCPUs (Intel Xeon).", "r²SCAN+rVV10 single point with independent-particle optics (62 atoms, 30 k-points, 251 bands, k·p interpolation between the k-points): 32 s on 16 vCPUs (AMD EPYC).", "r²SCAN+rVV10 single point with independent-particle optics (62 atoms, 30 k-points, 1 k-point for the optics, 93 empty bands): 25 s on 16 vCPUs (AMD EPYC).", "Together these used 44 vCPU-minutes."]}}